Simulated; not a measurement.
{"formula": "La5AgZn4", "space_group": "P4/mmm", "property": "electric field gradients and quadrupole couplings", "method": {"name": "r²SCAN", "program": "dft", "known_error": "In our tests on 74 crystals, none a known magnet or with a U, 83 quadrupole couplings lay typically 10% from the measured ones, but small ones can be far off, and in four salts with nearly degenerate d orbitals Fe's Mössbauer splittings were mostly 1.6 to 3 times too large."}, "notes": ["The gradients are for atoms at rest. Vzz is the tensor's principal value of largest size. A coupling is the size of eQVzz/h, for the isotope's tabulated quadrupole moment Q (Stone, IAEA, INDC(NDS)-0833, 2021). A site's number counts its element's sites in the structure's order.", "The gradients are those of the magnetic state, whose order, uneven filling of the orbitals or slight distortion can give a site a gradient or an asymmetry that the structure's symmetry forbids. Where it makes a site's atoms differ, the largest is given. An NQR line leaves out the hyperfine field of that order, which would split it."], "caution": "Some of these results are doubtful; see the notes after them.", "structure": {"cell": {"a": 3.772, "c": 18.76}, "sites": [["La", "1a", 0, 0, 0], ["La", "2g", 0, 0, 0.1988], ["La", "2g", 0, 0, 0.3953], ["Ag", "1d", 0.5, 0.5, 0.5], ["Zn", "2h", 0.5, 0.5, 0.1], ["Zn", "2h", 0.5, 0.5, 0.2966]], "relaxed_in": "r²SCAN", "starting_structure": "a calculated one from the Alexandria database"}, "values": {"sites": {"La1": {"Vzz_1e21_V_per_m2": 1.33, "asymmetry": 0.0, "Vzz_axis": "along c", "isotope": "139La", "quadrupole_coupling_size_MHz": 6.62, "highest_NQR_line_MHz": 1.42}, "La2": {"Vzz_1e21_V_per_m2": 3.58, "asymmetry": 0.0, "Vzz_axis": "along c", "isotope": "139La", "quadrupole_coupling_size_MHz": 17.9, "highest_NQR_line_MHz": 3.83}, "La3": {"Vzz_1e21_V_per_m2": -0.7, "asymmetry": 0.0, "Vzz_axis": "along c", "isotope": "139La", "quadrupole_coupling_size_MHz": 3.47, "highest_NQR_line_MHz": 0.743}, "Ag": {"Vzz_1e21_V_per_m2": -0.6, "asymmetry": 0.0}, "Zn1": {"Vzz_1e21_V_per_m2": 0.17, "asymmetry": 0.0, "isotope": "67Zn", "quadrupole_coupling_size_MHz": 0.507, "highest_NQR_line_MHz": 0.152}, "Zn2": {"Vzz_1e21_V_per_m2": 0.64, "asymmetry": 0.0, "isotope": "67Zn", "quadrupole_coupling_size_MHz": 1.89, "highest_NQR_line_MHz": 0.566}}}, "ground_state": {"method": "r²SCAN", "program": "dft", "energy_above_hull_meV_per_atom": 0, "magnetic_order": "ferrimagnetic", "kind_of_order_is_decided_in_this_method": false}, "notes_on_the_results": {"notes": ["At La1, a coarser mesh of k-points changes the gradient by 13%.", "At La3, a coarser mesh of k-points changes the gradient by 6%.", "At Ag, Zn1 and Zn2, a coarser mesh of k-points may change the gradient by up to a quarter, or by 0.04 × 10²¹ V/m² where it is small.", "The remaining notes are on the crystal's structure and ground state.", "The magnetic order is undecided, since the lowest states are too close to rank with confidence. DFT often gives a metal weak moments that the real one lacks, so this one's may not be real."]}, "run_times": {"this_property": ["r²SCAN single point with electric field gradients, 2 runs (10 atoms, spin-polarised): 43 s (864 k-points) and 81 s (1,452 k-points) on 16 vCPUs (AMD EPYC)."]}}